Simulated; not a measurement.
{"property": "formation energy and charge levels of a defect in a 2D semiconductor or insulator", "host": "monolayer WSe₂ (2H)", "formula": "WSe2", "defect": "In on a site of Se", "symbol": "In_Se", "series": ["Atoms on a site of Se, in monolayer WSe₂, with what is put in changing", "Monolayers with In on the site of an anion, with the host changing"], "method": "Plane-wave PAW DFT in our DFT code, on a free-standing monolayer that repeats only in its plane, with no symmetry and no vibrations. r²SCAN+rVV10 made 66 rough relaxations in a cell of 48 sites at one k-point, from different sites, remade bonds, random moves and net spins, and from the lowest neutral shapes among 120 relaxations in the learned potential PET-MAD and in another. r²SCAN+rVV10 relaxed the lowest few at each charge in the main cell of 108 sites at Γ, and HSE06, which has no dispersion here, relaxed the lowest few of those, and each charge's shape at the next. r²SCAN+rVV10 also tried HSE06's lowest. rev-vdW-DF2 relaxed only r²SCAN+rVV10's lowest, or failing that HSE06's. Each of these three functionals has its own lattice, which is held. Forces were brought under 0.025 eV/Å. The charges from −2 to +2 were tried. The screened hybrid is a single point on HSE06's structure. It is r²SCAN with a share of exact exchange that follows the sheet's calculated screening, from 6% at short range to 100% at long range. Spin–orbit coupling is only in the values that name it, which are single points with any moment along the normal. Each listed charge's lowest state in the main cell was tested by our DFT code's search for lower electronic states. A charged cell is corrected to a lone defect by our own form of the dielectric-slab correction (after Komsa and others, Phys. Rev. X 4, 031044), with r²SCAN+rVV10's static polarisabilities and the far atoms' potentials.", "lab_check_and_known_error": "This kind missed its lab check for levels, sites and ionisation energies, and passed it for the type of doping. The levels were measured by tunnelling in Mo and W dichalcogenides on substrates, while these sheets are free, and are themselves uncertain by 0.1 to 0.35 eV. With spin–orbit shifts added, HSE06's one-electron levels missed 21 measured depths by 0.30 eV on average (14% of the gap, against a mark of 10%), mostly by being shallower, and ordered 87% of clearly different pairs rightly. Its charge transition levels missed 12 by 0.29 eV (15%), the screened hybrid's by 0.27 (14%), and both ordered only 55% rightly. HSE06 had the measured type of doping in 24 of 26 cases, and the site, shape or spin in 10 of 14, some of them measured on thicker crystals, and two hosts' ionisation energies missed by 3% on average. Before doubtful measurements were set aside those were 25 of 29, 10 of 15 and, for three hosts, 6%. No formation energy was checked against a measurement. In r²SCAN+rVV10, and mostly in Mo and W dichalcogenides, a cell about twice as large moved formation energies and levels by 0.02 eV on average (under 1% of the mean energy or gap), though a shallow carrier's can move by 0.2. In that functional VASP repeated 49 formation energies to 0.02 eV on average (0.7% of their mean size), and 99 levels to under 0.01 eV (0.3% of the gap). In 59 cases from across this kind, a search with three times the starts found an HSE06 state that was over 0.1 eV lower (4% of a typical gap) at 10 of 195 charges, by up to 0.85 eV, though at none in a Mo or W dichalcogenide.", "definitions": "A defect counts as named while its guests stay near their sites and no other atom leaves its own by most of a bond. Other defects of the same atoms, such as swaps, weren't searched in full. Charge transition levels are thermodynamic, between the lowest shapes and spins found at each charge, and include the weakly screened energy of charging a sheet in vacuum. Of the band gaps, only the screened hybrid's and G₀W₀'s have that energy too, so a level just beyond another method's edge (a negative depth) can be inside a free sheet's gap. The screened hybrid's depths can be a few tenths of an eV too large, as its gap is mostly wider than G₀W₀'s and lacks spin–orbit coupling. A substrate or a dielectric would narrow the gap, and make donors and acceptors shallower. A carrier spreads over the cell if its mean weight on the outer half of the atoms is over 60% of that on all. A charge that is only such a carrier isn't counted, and a method that doesn't hold a charge has no value for its levels. A defect that is positive at mid-gap acts as a donor, and one that is negative as an acceptor, while a neutral one may still be a deep trap. There two charges are given where a level lies within 0.1 eV, and a neutral defect's spread carrier counts as given up. The screening length is 2π times the in-plane polarisability. One-electron levels are Kohn–Sham eigenvalues above that method's valence band, aligned by the far atoms with no charge correction. They're among the ten bands on either side of the last filled one, less those that spread over the cell. Without spin or spin–orbit coupling each holds two electrons. HSE06's solid reservoirs have r²SCAN+rVV10's cells, which are scaled to its own minimum unless they hold layers, chains or molecules. In a limit that is rich in one of the host's elements, the monolayer sets the other's, and no further compound is considered. A method in which the monolayer is unstable against its elements has no such limits. Heights count from the bent sheet, and nearest atoms are in Å from the defect's middle, with z along the normal. Moments are Hirshfeld's. A small v is a vacancy.", "notes": ["At the charge +2, r²SCAN+rVV10 didn't hold a further hole at the defect.", "In HSE06 the level to the charge -2 lies well inside the conduction band, and isn't listed."], "host_values": {"lattice_constants_Å": {"HSE06": [3.287], "r²SCAN+rVV10": [3.299], "rev-vdW-DF2": [3.304]}, "bonds_in_HSE06_Å": {"W–Se": [2.52]}, "band_gap_eV": {"HSE06": 2.08, "screened hybrid": 2.58, "r²SCAN+rVV10": 1.7, "rev-vdW-DF2": 1.6, "r²SCAN+rVV10 with spin–orbit coupling": 1.41, "G₀W₀ from r²SCAN, on HSE06's structure": 2.35}, "valence_band_from_the_vacuum_eV": {"HSE06": -5.47, "screened hybrid": -5.77, "r²SCAN+rVV10": -5.34, "rev-vdW-DF2": -5.31, "r²SCAN+rVV10 with spin–orbit coupling": -5.09}, "static_screening_length_in_r²SCAN+rVV10_Å": 44.1, "formation_energy_eV_per_formula_unit": {"HSE06": -1.94, "r²SCAN+rVV10": -1.62, "rev-vdW-DF2": -1.48}}, "formation_energy_when_neutral_eV": {"from solid In (I4/mmm) and solid Se (P3_121)": {"HSE06": 3.29, "r²SCAN+rVV10": 3.24, "rev-vdW-DF2": 2.97}, "on the two limits": "They are lower bounds, since a guest's own compounds with the host's elements may form first, which can raise them by several eV.", "W-rich, with In from solid In (I4/mmm)": {"HSE06": 2.32, "r²SCAN+rVV10": 2.43, "rev-vdW-DF2": 2.23}, "Se-rich, with In from solid In (I4/mmm)": {"HSE06": 3.29, "r²SCAN+rVV10": 3.24, "rev-vdW-DF2": 2.97}}, "charge_with_the_Fermi_level_at_mid_gap": {"HSE06": "0", "screened hybrid": "0", "r²SCAN+rVV10": "0", "rev-vdW-DF2": "0"}, "charges_stable_within_the_gap": {"HSE06": [1, 0, -1], "screened hybrid": [1, 0, -1]}, "charge_transition_levels": [{"transition": "(+1/0)", "from_the_vacuum_eV": {"HSE06": -4.84, "screened hybrid": -4.89, "r²SCAN+rVV10": -4.9, "rev-vdW-DF2": -4.88, "r²SCAN+rVV10 with spin–orbit coupling": -4.88}, "above_the_valence_band_eV": {"HSE06": 0.63, "screened hybrid": 0.88, "r²SCAN+rVV10": 0.44, "rev-vdW-DF2": 0.43, "r²SCAN+rVV10 with spin–orbit coupling": 0.21}, "below_the_conduction_band_eV": {"HSE06": 1.44, "screened hybrid": 1.7, "r²SCAN+rVV10": 1.26, "rev-vdW-DF2": 1.16, "r²SCAN+rVV10 with spin–orbit coupling": 1.21}}, {"transition": "(0/-1)", "from_the_vacuum_eV": {"HSE06": -3.88, "screened hybrid": -3.91, "r²SCAN+rVV10": -3.93, "rev-vdW-DF2": -3.89, "r²SCAN+rVV10 with spin–orbit coupling": -3.91}, "above_the_valence_band_eV": {"HSE06": 1.6, "screened hybrid": 1.86, "r²SCAN+rVV10": 1.42, "rev-vdW-DF2": 1.42, "r²SCAN+rVV10 with spin–orbit coupling": 1.18}, "below_the_conduction_band_eV": {"HSE06": 0.48, "screened hybrid": 0.72, "r²SCAN+rVV10": 0.29, "rev-vdW-DF2": 0.18, "r²SCAN+rVV10 with spin–orbit coupling": 0.23}}], "agreement_of_the_methods": "HSE06, r²SCAN+rVV10 and rev-vdW-DF2 agree on the sign of the formation energy from the elements, and span 0.32 eV, or 10% of the largest. HSE06, screened hybrid, r²SCAN+rVV10 and rev-vdW-DF2 agree on its charge at mid-gap. From the vacuum, the 4 functionals' (+1/0) levels span 0.06 eV, or 3% of HSE06's gap. From the vacuum, the 4 functionals' (0/-1) levels span 0.05 eV, or 2% of HSE06's gap.", "states": [{"charge": 1, "method": "HSE06", "net_spin_μB": 0, "structure": "One In lies 1.39 Å outwards from a site of Se, with 3 W at 3.57 Å.", "Bader_charges_e": ["In +0.60"], "one_electron_levels_in_the_gap_eV": {"HSE06": ["1.36 (×2): empty, 65% on W, 29% on Se, 5% on In"], "r²SCAN+rVV10 with spin–orbit coupling": ["0.66 (×2): empty", "0.78 (×2): empty"]}, "charge_correction_eV": 0.8, "nearest_atoms": ["In 0.01 0.00 2.97", "W -0.01 -1.78 -0.13", "W -1.55 0.89 -0.13", "W 1.54 0.89 -0.13", "Se -1.60 2.76 1.59", "Se 1.59 -2.76 1.59", "Se 3.18 0.00 1.59", "Se 1.58 2.76 1.59", "Se -3.19 0.00 1.59", "Se -1.60 -2.76 1.59", "Se -0.01 0.00 -1.88"]}, {"charge": 0, "method": "HSE06", "net_spin_μB": 1, "structure": "One In lies 1.15 Å outwards and 0.05 Å sideways from a site of Se, with 3 W at 3.36 and 3.40 (×2) Å.", "largest_moments_μB": ["W 0.43", "W 0.42", "W -0.08"], "Bader_charges_e": ["In +0.50"], "one_electron_levels_in_the_gap_eV": {"HSE06": ["0.63: up, filled, 66% on W, 30% on Se, 5% on In", "1.62: up, empty, 65% on W, 27% on Se, 7% on In", "1.65: down, empty, 63% on W, 30% on Se, 7% on In", "1.70: down, empty, 64% on W, 27% on Se, 8% on In"], "r²SCAN+rVV10 with spin–orbit coupling": ["0.42: filled", "0.96: empty", "0.99: empty", "1.09: empty"]}, "nearest_atoms": ["In -0.02 -0.01 2.74", "W 1.53 0.88 -0.09", "W 0.09 -1.82 -0.13", "W -1.54 0.99 -0.13", "Se 1.59 2.77 1.60", "Se -1.55 -2.75 1.59", "Se 3.20 -0.01 1.60", "Se -3.16 0.04 1.59", "Se -1.59 2.82 1.61", "Se 1.65 -2.78 1.61", "Se 0.00 0.00 -1.84"]}, {"charge": -1, "method": "HSE06", "net_spin_μB": 2, "structure": "One In lies 0.95 Å outwards from a site of Se, with 3 W at 3.23 Å.", "largest_moments_μB": ["W 0.54", "W 0.54", "W 0.54", "In 0.10", "W -0.05", "W -0.05", "W -0.05"], "Bader_charges_e": ["In +0.37"], "one_electron_levels_in_the_gap_eV": {"HSE06": ["0.05: up, filled, 43% on In, 39% on W, 18% on Se", "0.85 (×2): up, filled, 66% on W, 28% on Se, 6% on In", "0.41: down, filled, 45% on In, 40% on W, 15% on Se", "1.96 (×2): down, empty, 63% on W, 28% on Se, 9% on In"], "r²SCAN+rVV10 with spin–orbit coupling": ["0.18: filled", "0.61: filled", "0.72: filled", "1.25: empty", "1.33: empty"]}, "charge_correction_eV": 0.78, "nearest_atoms": ["In 0.00 0.00 2.55", "W 0.00 -1.85 -0.10", "W 1.60 0.92 -0.10", "W -1.60 0.92 -0.10", "Se -1.61 2.79 1.62", "Se 1.61 -2.79 1.62", "Se 3.22 0.00 1.62", "Se 1.61 2.79 1.62", "Se -3.22 0.00 1.62", "Se -1.61 -2.79 1.62", "Se 0.00 0.00 -1.78"], "next_states_found": [{"higher_by_eV": {"HSE06": 0.06}, "net_spin_μB": 0, "structure": "One In lies 0.98 Å outwards and 0.12 Å sideways from a site of Se, with 3 W at 3.24 (×2) and 3.25 Å. Of the host's atoms, these have drawn together: W–W from 3.29 to 2.89 Å."}]}], "run_times": ["r²SCAN+rVV10 single point in our DFT code (48 atoms): 18 s on 4 vCPUs (AMD EPYC).", "r²SCAN+rVV10 rough relaxations of the search, up to eight in turn, in our DFT code, 17 runs (48 atoms): 53 to 3,434 s each on 4 vCPUs (AMD EPYC, Intel Xeon).", "relaxations with a learned potential, and not DFT (48 atoms): 12 s on one shared H100.", "relaxations with the learned potential PET-MAD, and not DFT (48 atoms): 89 s on 16 vCPUs (AMD EPYC).", "r²SCAN+rVV10 single point in our DFT code, 6 runs (108 atoms): 36 to 132 s each on 16 vCPUs (AMD EPYC).", "r²SCAN+rVV10 relaxation in our DFT code, 9 runs (108 atoms): 73 to 282 s each on 16 vCPUs (AMD EPYC, Intel Xeon).", "HSE06 single point in our DFT code (108 atoms): 14 s on one H200.", "HSE06 relaxation in our DFT code, 12 runs (108 atoms): 15 to 68 s each on one H200.", "HSE06 search for a lower electronic state in our DFT code, 4 runs (108 atoms): 43 to 54 s each on one H200.", "r²SCAN+rVV10 search for a lower electronic state in our DFT code, 6 runs (108 atoms): 302 to 744 s each on 16 vCPUs (AMD EPYC, Intel Xeon).", "screened hybrid single point in our DFT code (108 atoms): 24 s on one H100.", "screened hybrid single point with a search for a lower electronic state in our DFT code, 4 runs (108 atoms): 40 to 127 s each on one H200.", "rev-vdW-DF2 single point in our DFT code (108 atoms): 27 s on 16 vCPUs (AMD EPYC).", "rev-vdW-DF2 relaxation with a search for a lower electronic state in our DFT code, 4 runs (108 atoms): 81 to 372 s each on 16 vCPUs (AMD EPYC).", "r²SCAN+rVV10 spin–orbit single point in our DFT code (108 atoms): 14 s on one H100.", "r²SCAN+rVV10 spin–orbit single point with a search for a lower electronic state in our DFT code, 4 runs (108 atoms): 22 to 48 s each on one H200.", "HSE06 search for a lower electronic state in our DFT code (108 atoms): 80 s on one H100."]}